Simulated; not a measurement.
{"formula": "Sr2IO6", "space_group": "P4/mnc", "property": "orbital make-up of the electronic states", "method": {"name": "r²SCAN, with Löwdin's projections of the states", "program": "our DFT code", "known_error": "In our tests on 61 crystals, our DFT code and VASP agreed within 0.05 eV on a centre and 1 point on a share nine times in ten, but another choice of orbitals often changes a share by 10 to 60% of itself, and typically moves a centre by 0.1 eV, or by 0.3 for an early metal's d and 0.7 for a metal's p."}, "notes": ["Our DFT code projects the states on free atoms' orbitals, made orthogonal by Löwdin's method, and our own script averages over energy, so counts and shares are approximate.", "A shell's centre is the mean energy of the middle 80% of its filled states, over all its element's atoms, and its marks are the means around their 10% and 90% points. Its count includes its share of the bonds, so a formally empty shell has one too.", "What a shell has below the lowest energy that is counted, as in the 2s bands of N, O and F, is left out, so its count can be short.", "Energies are from the Fermi level, and states are counted down to −12 eV. A shell may have gaps between its marks, so its centre is a mean and needn't be a level. Weight in a distant band can pull a mark far out, and the centre too.", "Densities of states are of both spins, and are converged to about 5%, except beside narrow peaks and in dips. Those at the Fermi level are averaged over about 0.1 eV, so beside a steep edge they take in its tail.", "The rest of the states lies in shells that aren't named, such as most elements' outer s, or in no orbital, as between the atoms. Most metals' empty p shells aren't projected on, so their neighbours' counts and shares take in part of that weight.", "The empty d shell of Sr is projected on for the shares, and not for the counts.", "The d shell of Sr is wide enough to take in part of the neighbours' states, so its weight at the Fermi level can be too high.", "These states are calculated without spin–orbit coupling, which would split I 5p.", "The remaining notes are on the crystal's structure and ground state.", "Without a U, r²SCAN can turn an insulating oxide or halide with moments into a metal.", "r²SCAN can give a metal moments that are too large, or that the real one lacks, and can choose the wrong order."], "caution": "The crystal's structure or ground state is in some doubt; see the notes after the results.", "structure": {"cell": {"a": 5.574, "c": 8.597}, "sites": [["Sr", "4d", 0, 0.5, 0.25], ["I", "2a", 0, 0, 0], ["O", "4e", 0, 0, 0.2184], ["O", "8h", 0.1637, 0.2918, 0]], "relaxed_in": "r²SCAN", "starting_structure": "a calculated one from the Alexandria database"}, "values": {"filled_shells": {"I 5p": {"electrons_per_atom": 1.3, "centre_eV": -5.49, "lower_mark_eV": -5.7, "upper_mark_eV": -5.3}, "O 2p": {"electrons_per_atom": 5.0, "centre_eV": -1.98, "lower_mark_eV": -5.1, "upper_mark_eV": -0.5}}, "states_at_the_fermi_level_per_eV_per_atom": 0.12, "mean_states_per_eV_per_atom_in_ranges_from_the_fermi_level": {"−1.5 to 0 eV": 0.98, "−0.3 to 0 eV": 0.56, "0 to 0.3 eV": 0.17, "0 to 1.5 eV": 0.074}, "shares_at_the_fermi_level_percent": {"O 2p": 97, "Sr 4d": 1, "the rest": 1}, "states_at_the_fermi_level_per_eV_per_atom_of_its_element": {"Sr 4d": 0.008, "I 5p": 0.0, "O 2p": 0.17}}, "ground_state": {"method": "r²SCAN", "program": "our DFT code", "energy_above_hull_meV_per_atom": 139, "magnetic_order": "ferromagnetic", "kind_of_order_is_decided_in_this_method": false}, "notes_on_the_results": {"notes": ["Within 1.5 eV of the Fermi level the density of states, per eV and atom and averaged over about 0.1 eV, is highest (1.72) at the lower end of that range. Within 1.5 eV of the Fermi level it is lowest (0.000) at the upper end of that range.", "The remaining notes are on the crystal's structure and ground state.", "The magnetic order is undecided, since the lowest states are too close to rank with confidence."]}, "run_times": {"this_property": ["Our DFT code, r²SCAN single point with density of states, 2 runs (18 atoms, 196 k-points, 1,152-point k-mesh for the density of states, spin-polarised): 59 to 67 s each on 16 vCPUs.", "Of these, the runs added for the analysis of the shells (methods run: r²SCAN) used 16 vCPU-minutes.", "Of these, the runs added for the analysis of the Fermi level (methods run: r²SCAN) used 18 vCPU-minutes.", "A calculation may also rest on runs that weren't added for it."]}}